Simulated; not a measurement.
{"formula": "ZnIn2Se3S", "space_group": "P1", "property": "relaxed structure and formation energy", "method": {"name": "r²SCAN+rVV10", "program": "dft", "known_error": "On compounds with a large volume per atom in our tests, it missed measured formation enthalpies by 0.06 eV per atom and volumes by 1.7% on average. Its competing phases and elements may have used any of our builds. Put on one zero, their energies agreed within 0.13 meV per atom in nine of ten, but about one magnetic run in fifty ended in another state."}, "notes": ["A learned potential took the relaxation's first steps, and DFT finished it. No distortion of lower symmetry was looked for, except any that an order of spins or orbitals brings, so the crystal may be unstable against one.", "The hull is built from a list of measured and predicted phases of these elements, in the same method. Most of those were relaxed by a learned potential and then loosely by DFT, which in a few left the potential's cell as it was.", "A label such as In1 counts that element's sites, in the structure's order.", "The formation energy is relative to hcp Zn, fcc In, trigonal Se and orthorhombic S₈.", "Our list of phases has no other structure of this formula, so none was compared.", "The gap in r²SCAN+rVV10 is typically 20 to 30% too narrow, by our tests."], "structure": {"cell": {"a": 5.64, "b": 5.649, "c": 6.952, "alpha": 66.15, "beta": 66.18, "gamma": 89.61}, "sites": [["Zn", "1a", 0, 0, 0], ["In", "1a", 0.5071, 0.4895, 0.0034], ["In", "1a", 0.756, 0.2444, 0.5091], ["Se", "1a", 0.1366, 0.0735, 0.2685], ["Se", "1a", 0.3513, 0.8616, 0.7384], ["Se", "1a", 0.6067, 0.6475, 0.2692], ["S", "1a", 0.9011, 0.3707, 0.7541]], "relaxed_in": "r²SCAN+rVV10", "before_relaxation": {"source": "a calculated one from the Open Quantum Materials Database", "space_group": "P1", "cell": {"a": 5.728, "b": 5.752, "c": 7.07, "alpha": 66.22, "beta": 66.17, "gamma": 89.26}, "sites": [["Zn", "1a", 0, 0, 0], ["In", "1a", 0.508, 0.4893, 0.0024], ["In", "1a", 0.757, 0.2453, 0.5085], ["Se", "1a", 0.1383, 0.0767, 0.2657], ["Se", "1a", 0.3553, 0.8642, 0.7378], ["Se", "1a", 0.6095, 0.6478, 0.2663], ["S", "1a", 0.898, 0.3676, 0.7551]]}}, "values": {"formation_energy_eV_per_atom": -0.752, "energy_above_hull_meV_per_atom": 10, "cohesive_energy_eV_per_atom": 3.35, "band_gap_eV": 1.56, "gap_is_direct": true, "least_direct_gap_eV": 1.56, "density_g_per_cm3": 5.14, "volume_Å3_per_atom": 26.01, "magnetic_order": "none", "dimensions_of_bonding": 3, "is_polar": true, "nearest_neighbours_Å": {"Zn–S": 2.34, "Zn–Se": 2.46, "In–S": 2.49}, "neighbours": {"Zn": "1 S at 2.34 Å and 3 Se (2 at 2.46 and 1 at 2.47 Å) [ZnSSe₃ tetrahedron, angles 103 to 115°]", "In1 and In2": "1 S at 2.49 Å and 3 Se at 2.59 to 2.60 Å [InSSe₃ tetrahedron, angles 105 to 116°]", "Se1, Se2 and Se3": "1 Zn at 2.46 to 2.47 Å and 2 In at 2.59 to 2.60 Å", "S": "1 Zn at 2.34 Å and 2 In at 2.49 Å"}, "shortest_distances_of_other_pairs_Å": {"Zn–In": 3.91, "In–In": 3.95}, "lowest_mixture_of_other_formulas": [{"formula": "ZnIn2Se4", "space_group": "I-4", "share_of_atoms": 0.75, "formation_energy_eV_per_atom": -0.737, "structure_is_from": "the Materials Project"}, {"formula": "ZnIn2S4", "space_group": "Fd-3m", "share_of_atoms": 0.25, "formation_energy_eV_per_atom": -0.838, "structure_is_from": "the Materials Project"}], "energy_above_that_mixture_meV_per_atom": 10}, "notes_on_the_results": {"notes": ["Through its 3 Se and 1 S, Zn shares corners with 8 In. Through its 3 Se and 1 S, each In shares corners with 4 Zn and 4 In (In–S/Se–In 102 to 105°).", "No moments survive from a start with parallel spins.", "The band gap is direct, at Γ."]}, "run_times": {"relaxation_and_ground_state": ["The learned potential PET-MAD, first guess at the structure, which DFT may not use (7 atoms): 13 s on 4 vCPUs (Intel Xeon).", "r²SCAN+rVV10 single point (7 atoms, 4×4×4 k-mesh, spin-polarised): 24 s on 4 vCPUs (AMD EPYC).", "r²SCAN+rVV10 single point (7 atoms, 240 k-points): 12 s on 16 vCPUs (AMD EPYC).", "r²SCAN+rVV10 relaxation (7 atoms, 4×4×4 k-mesh, 5 steps): 12 s on 16 vCPUs (AMD EPYC).", "r²SCAN+rVV10 single point with band energies (7 atoms, 4×4×4 k-mesh, bands at 202 k-points): 17 s on 16 vCPUs (AMD EPYC).", "r²SCAN+rVV10 single point with band energies (7 atoms, 4×4×4 k-mesh, bands at 7 k-points): 16 s on 4 vCPUs (AMD EPYC).", "Together these used 14 vCPU-minutes."]}}